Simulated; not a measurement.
{"formula": "LiTi2(PO4)3", "space_group": "R-3c", "property": "band gap", "method": {"name": "HSE06, without phonons or spin–orbit coupling, but for the values that name the coupling", "program": "dft"}, "structure": {"cell": {"a": 8.546, "c": 20.785}, "sites": [["Li", "6b", 0, 0, 0], ["Ti", "12c", 0, 0, 0.1409], ["P", "18e", 0.2909, 0, 0.25], ["O", "36f", 0.0009, 0.1878, 0.1899], ["O", "36f", 0.0233, 0.1879, 0.9203]], "relaxed_in": "r²SCAN", "starting_structure": "a measured one from the Crystallography Open Database"}, "values": {"band_gap_eV": 4.32, "gap_type": "direct", "valence_top_at": "Γ", "conduction_bottom_at": "Γ", "least_direct_gap_eV": 4.32, "band_gap_with_spin_orbit_eV": 4.31}, "ground_state": {"method": "r²SCAN", "program": "dft", "energy_above_hull_meV_per_atom": 0, "band_gap_eV": 3.0, "magnetic_order": "none"}, "notes_on_the_results": {"notes": ["The gap with spin–orbit coupling is HSE06's, less the 0.01 eV that the coupling takes from the gap in r²SCAN on this structure."], "on_the_method": {"known_error": "In our tests on 35 oxides of early transition metals to which it gave over 4 eV, HSE06's gap was always wider than the measured one, mostly an edge of absorption, by 1.0 eV on average."}}, "run_times": {"this_property": ["HSE06 single point with band energies (36 atoms, 3×3×3 k-mesh, bands at 4 k-points): 54 s on 16 vCPUs (AMD EPYC).", "r²SCAN+SOC single point with band energies (36 atoms, 3×3×3 k-mesh, with a search for the band edges over many further k-points): 21 s on 16 vCPUs (AMD EPYC).", "Together these used 20 vCPU-minutes.", "Of these, the runs added for a study of the band edges with spin–orbit coupling (methods run: r²SCAN+SOC) used 5.6 vCPU-minutes.", "A calculation may also rest on runs that weren't added for it."]}}